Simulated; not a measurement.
{"formula": "CuSbF6", "space_group": "P-31c", "property": "electric field gradients and quadrupole couplings", "method": {"name": "r²SCAN", "program": "dft", "known_error": "In our tests on 74 crystals, 83 quadrupole couplings of various elements lay typically 10% from the measured ones, and within 25% four times in five, though small ones can be far off."}, "notes": ["The gradients are for atoms at rest. Vzz is the tensor's principal value of largest size. A coupling is the size of eQVzz/h, for the isotope's tabulated quadrupole moment Q (Stone, IAEA, INDC(NDS)-0833, 2021).", "Spin–orbit coupling is left out, which can move the gradients at and beside Sb. In our tests it moved some heavy elements' by next to nothing, and Bi's in Bi₂Se₃ by over half.", "The remaining notes are on the crystal's structure and ground state.", "r²SCAN puts Cu's and Ag's filled d levels too high, so such a compound's gap is typically 1 to 2 eV too narrow, and can close."], "caution": "Some of these results are doubtful; see the notes after them.", "structure": {"cell": {"a": 5.157, "c": 9.758}, "sites": [["Cu", "2c", "1/3", "2/3", 0.25], ["Sb", "2b", 0, 0, 0], ["F", "12i", 0.0345, 0.3204, 0.1158]], "relaxed_in": "r²SCAN", "starting_structure": "a calculated one from the Alexandria database"}, "values": {"sites": {"Cu": {"Vzz_1e21_V_per_m2": -1.25, "asymmetry": 0.0, "Vzz_axis": "along c", "isotope": "63Cu", "quadrupole_coupling_size_MHz": 6.63, "highest_NQR_line_MHz": 3.32}, "Sb": {"Vzz_1e21_V_per_m2": -1.05, "asymmetry": 0.0, "isotope": "121Sb", "quadrupole_coupling_size_MHz": 13.8, "highest_NQR_line_MHz": 4.14}, "F": {"Vzz_1e21_V_per_m2": 16.8, "asymmetry": 0.1}}}, "ground_state": {"method": "r²SCAN", "program": "dft", "energy_above_hull_meV_per_atom": 62, "magnetic_order": "none"}, "notes_on_the_results": {"notes": ["By Löwdin's projections, Cu's d orbitals hold 9.72 electrons, and dxy + dx²−y² − (dxz + dyz)/2 − dz² is +0.01, with z along the axis of Vzz. These counts move charge from anions to cations, so they compare only between sites with like neighbours, and to about 0.03 electron. A positive imbalance makes Vzz more positive, but uneven p orbitals, which aren't counted, often outweigh it.", "At Sb and F, a coarser mesh of k-points may change the gradient by up to a quarter, or by 0.04 × 10²¹ V/m² where it is small.", "The remaining notes are on the crystal's structure and ground state.", "Spin–orbit coupling takes the ground state's density of states at the Fermi level from 0.12 to 0.00 per eV per atom."]}, "run_times": {"this_property": ["r²SCAN single point with electric field gradients, 2 runs (16 atoms): 11 s (500 k-points) and 16 s (1,183 k-points) on 16 vCPUs (AMD EPYC).", "r²SCAN single point (16 atoms, 500 k-points): 18 s on 16 vCPUs (AMD EPYC).", "Together these used 12 vCPU-minutes."]}}